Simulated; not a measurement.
{"title": "CH₃* → CH₃(g), at a surface Ga atom on otherwise H-covered GaN(0001)", "sort": "desorption of a radical", "process": "epitaxy on GaN from the vapour, or its doping, pretreatment or contamination", "equation": "CH₃* → CH₃(g)", "surface": "H-covered GaN(0001): the face that ends in Ga. Three top atoms in four bear H, except at the reacting site. The site is two neighbouring top atoms (Ga and Ga), of which the first bears CH₃ and the second H. The step takes place at the first of those two atoms. In the equation, * marks a group on the surface.", "series": [{"series": "desorption of a radical, as the reaction changes (crystal: GaN; face: (0001); cover of the other sites: H; other atom's group: H; at a surface Ga atom, with one top atom in four uncovered)", "what_changes": "the reaction", "here": "CH₃* → CH₃(g)"}, {"series": "desorption of a radical, as the crystal changes (reaction: CH₃* → CH₃(g); face: (0001); cover of the other sites: H; other atom's group: H)", "what_changes": "the crystal", "here": "GaN, at a surface Ga atom, with one top atom in four uncovered"}, {"series": "desorption of a radical, as the face changes (reaction: CH₃* → CH₃(g); crystal: GaN; cover of the other sites: H; other atom's group: H)", "what_changes": "the face", "here": "(0001), at a surface Ga atom, with one top atom in four uncovered"}], "method": {"slab": "The slab has 8 atomic layers, and was built at the bulk's r²SCAN+rVV10 lattice constants. Its lowest two layers are held, as is the underside's ending of H on three dangling bonds in four and BF₃ on the fourth. The top's reconstruction and cover were chosen, and weren't tested against others. For this record DFT relaxed all but the 45 held atoms of the slab's 129 (Ga₄₈B₃CH₂₀N₄₈F₉), in a periodic cell of 11.01 by 11.01 Å at 120° (1.05 nm²) that is 25 Å high.", "dft": "Plane-wave PAW DFT in our DFT code, with a cutoff of 570 eV (around which the plane waves fade out), a 2×2 mesh of k-points shifted from Γ by 0.5 and 0.5 of a step, Gaussian smearing of 0.02 eV and a dipole correction. Each gas is one molecule in a box, at the same cutoff. Structures were converged on r²SCAN+rVV10's own forces, to 0.03 eV/Å unless a doubt says otherwise, by our optimiser, in which a learned potential only chooses the next point. Each energy is then a single point with a search for lower electronic states, magnetic ones included. The values in HSE06-D3(BJ), rev-vdW-DF2, RPBE and ωB97M-V are such single points on r²SCAN+rVV10's structures, and not those methods' own minima or saddles. RPBE has no dispersion term, so can put a state that dispersion binds, as it does a large adsorbed molecule, far too high.", "search": "Where a state's sites or forms were searched, that was done with the potential PET-MAD (PET-MAD-S 1.6, learned from r²SCAN without spin), with D3(BJ) added. DFT relaxed the lowest few, and its lowest is given, passing over any that were seen to have split or swapped atoms. A lower form may exist.", "warnings": "The optimiser's points go through the program's interface for dynamics, which can warn of a trajectory's energy whenever the search jumps to an unrelated structure. A real change of electronic state at a given structure shows against its single point, and is then listed as a doubt."}, "known_errors": ["Too few measurements were found to check this sort of step. Against the measured barrier to methyl's desorption from GaAs(001), whose face and coverage needn't be ours, r²SCAN+rVV10 was 0.37 eV too low (19% of its size). On the same structures the error was 0.26 eV (13%) in HSE06-D3(BJ), 0.36 eV (18%) in rev-vdW-DF2, 0.74 eV (38%) in RPBE.", "On our structures, mostly of non-metals, VASP's single points repeated 133 of r²SCAN+rVV10's barriers to 0.008 eV on average (1% of their mean size), and 159 reaction energies to 0.012 eV (1%). A finer k-mesh moved such values by under 0.01 eV on average (under 1%), and by 0.17 eV at most.", "Energies are electronic ones, extrapolated to no smearing, with no zero-point, thermal or entropy terms and no spin–orbit coupling. They hold for this slab and coverage, and the slab's size wasn't varied for this case."], "values": [{"quantity": "desorption energy", "definition": "The energy that it takes to break the Ga–C bond and carry the radical to the gas, with the surface relaxed before and after. No path between the two was calculated.", "eV": {"r²SCAN+rVV10": 3.28, "HSE06-D3(BJ)": 3.51, "rev-vdW-DF2": 3.34, "RPBE": 2.87, "ωB97M-V": 3.63}, "agreement": "The slab's 4 methods with dispersion agree on the sign, and span 0.35 eV, or 11% of r²SCAN+rVV10's value. RPBE, without dispersion, has the same sign as r²SCAN+rVV10."}], "states": {"about": "All of these are r²SCAN+rVV10's, unless a key names another method. An atom's number is its place in the cell, and a bonded neighbour is any atom within about 1.3 times the sum of the covalent radii, which at a saddle can be a mere contact. Atoms' moments are Hirshfeld's. A slab's gap and edges are those of the whole thin slab at its k-points, surface states and underside included, so they aren't the material's own. Those points omit Γ, so they can overstate even the slab's gap, and serve only to compare states. Where a molecule has no bound empty level, its LUMO is a state of its box. The dipole is the whole cell's, and is positive where its positive end is on top.", "each": [{"state": "the surface before", "formula": "Ga₄₈B₃CH₂₀N₄₈F₉", "forms_relaxed_by_dft": 2, "bonded_neighbours_Å": {"Ga6": "C126 1.96, N17 1.97, N20 2.00, N16 2.00", "C126": "H129 1.09, H128 1.09, H127 1.09, Ga6 1.96"}, "bader_charges_e": {"Ga6": 1.54, "C126": -0.42}, "gap_eV": {"r²SCAN+rVV10": 3.23, "HSE06-D3(BJ)": 4.13}, "band_edges_from_the_vacuum_eV": {"r²SCAN+rVV10": {"highest_filled": -7.01, "lowest_empty": -3.78}, "HSE06-D3(BJ)": {"highest_filled": -7.55, "lowest_empty": -3.42}}, "dipole_e_Å": 0.71, "positions_Å": "Ga6 3.65 3.18 16.55; N16 4.60 1.61 15.77; N17 1.83 3.18 15.77; N20 4.60 4.75 15.77; C126 3.68 3.19 18.51; H127 3.22 4.11 18.90; H128 3.12 2.35 18.92; H129 4.71 3.14 18.88"}, {"state": "the surface after", "formula": "Ga₄₈B₃N₄₈H₁₇F₉", "forms_relaxed_by_dft": 2, "bonded_neighbours_Å": {"Ga6": "N17 1.97, N20 2.00, N16 2.00"}, "bader_charges_e": {"Ga6": 1.12}, "moments_muB": {"cell": 1.0, "Ga6": 0.57}, "gap_eV": {"r²SCAN+rVV10": 1.25, "HSE06-D3(BJ)": 1.78}, "band_edges_from_the_vacuum_eV": {"r²SCAN+rVV10": {"highest_filled": -5.27, "lowest_empty": -4.01}, "HSE06-D3(BJ)": {"highest_filled": -5.46, "lowest_empty": -3.68}}, "dipole_e_Å": 0.66, "positions_Å": "Ga6 3.64 3.18 16.52; N16 4.61 1.60 15.76; N17 1.82 3.18 15.76; N20 4.61 4.75 15.76"}, {"state": "CH₃ in the gas", "formula": "CH₃", "bonded_neighbours_Å": {"C1": "H2 1.08, H4 1.08, H3 1.08"}, "bader_charges_e": {"C1": -0.1}, "moments_muB": {"molecule": 1.0, "C1": 0.82}, "homo_lumo_gap_eV": {"r²SCAN+rVV10": 3.84, "HSE06-D3(BJ)": 4.4}}]}, "run_times": ["relaxations with the learned potential PET-MAD and D3(BJ), 2 runs (125 to 129 atoms): 22 to 23 s each on 8 vCPUs (Intel Xeon).", "r²SCAN+rVV10 relaxation in our DFT code, with the learned potential PET-MAD choosing the steps, 4 runs (125 to 129 atoms): 92 to 686 s each on 16 vCPUs (AMD EPYC).", "r²SCAN+rVV10 single point in our DFT code, with a search for lower electronic states, 4 runs (125 to 129 atoms): 210 to 326 s each on 16 vCPUs (AMD EPYC, Intel Xeon).", "rev-vdW-DF2 single point in our DFT code, with a search for lower electronic states, 2 runs (125 to 129 atoms): 138 to 185 s each on 16 vCPUs (AMD EPYC).", "RPBE single point in our DFT code, with a search for lower electronic states, 2 runs (125 to 129 atoms): 93 to 175 s each on 16 vCPUs (AMD EPYC).", "HSE06-D3(BJ) single point in our DFT code, with a search for lower electronic states, 2 runs (125 to 129 atoms): 23 to 25 s each on one H200.", "ωB97M-V single point in our DFT code, with a search for lower electronic states, 2 runs (125 to 129 atoms): 62 to 74 s each on one H200.", "r²SCAN+rVV10 relaxation of a molecule in our DFT code, with the learned potential PET-MAD choosing the steps (4 atoms): 54 s on 8 vCPUs (AMD EPYC).", "r²SCAN+rVV10 single point of a molecule in our DFT code, with a search for lower electronic states (4 atoms): 43 s on 8 vCPUs (AMD EPYC).", "rev-vdW-DF2 single point of a molecule in our DFT code, with a search for lower electronic states (4 atoms): 28 s on 8 vCPUs (AMD EPYC).", "RPBE single point of a molecule in our DFT code, with a search for lower electronic states (4 atoms): 18 s on 8 vCPUs (AMD EPYC).", "HSE06-D3(BJ) single point of a molecule in our DFT code, with a search for lower electronic states (4 atoms): 21 s on 8 vCPUs (AMD EPYC).", "ωB97M-V single point of a molecule in our DFT code, with a search for lower electronic states (4 atoms): 45 s on 8 vCPUs (AMD EPYC)."]}